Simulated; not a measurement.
{"formula": "Cs2Hg3Br8", "space_group": "C2/m", "property": "refractive index and optical absorption", "method": {"name": "r²SCAN+rVV10 by independent particles, moved to HSE06's gap, without excitons, local fields, phonons or spin–orbit coupling", "program": "dft", "known_error": "In our tests on 54 crystals with direct gaps over 1.2 eV, it missed the refractive index measured below the gap by 3% on average, while Abbe numbers were about a quarter too high, and absorption near the edge was often only half the measured."}, "notes": ["If p, d or f levels of Hg form a band edge, spin–orbit coupling mixes them, which can shrink the spread between polarisations.", "The onsets share the error of HSE06's gap. In our tests on 150 semiconductors to which it gave 1 to 4 eV, HSE06 missed the measured gap by 0.3 eV on average, and was up to about 1 eV too narrow in ionic ones.", "The remaining notes are on the crystal's structure and ground state.", "The gap of a halide in r²SCAN+rVV10 is typically 25 to 35% too narrow, by our tests."], "caution": "Some of these results are doubtful; see the notes after them.", "structure": {"cell": {"a": 16.16, "b": 10.952, "c": 6.028, "beta": 108.43}, "sites": [["Cs", "4i", 0.2672, 0, 0.9946], ["Hg", "2a", 0, 0, 0], ["Hg", "4h", 0, 0.3138, 0.5], ["Br", "4i", 0.1184, 0, 0.3788], ["Br", "4i", 0.4006, 0, 0.6124], ["Br", "8j", 0.1005, 0.2316, 0.8856]], "relaxed_in": "r²SCAN+rVV10", "starting_structure": "a calculated one from the Alexandria database"}, "values": {"refractive_index_at_long_wavelengths": 1.85, "electronic_permittivity": 3.42, "refractive_index_at_589_nm": 1.91, "refractive_index_at_589_nm_by_polarisation": {"at 25° from a": 1.81, "along b": 1.89, "at 44° from c": 2.03}, "birefringence_at_long_wavelengths": 0.198, "birefringence_at_589_nm": 0.223, "abbe_number": 18, "onset_of_direct_absorption_at_1_per_μm_eV": 3.77, "onset_above_band_gap_eV": 0.15, "onset_of_direct_absorption_at_10_per_μm_eV": 4.07, "direct_absorption_at_589_nm_per_μm": 0, "efficiency_of_an_ideal_solar_cell_0.5_μm_thick_by_direct_absorption_percent": 0.3}, "ground_state": {"method": "r²SCAN+rVV10", "program": "dft", "energy_above_hull_meV_per_atom": 43, "magnetic_order": "none"}, "notes_on_the_results": {"notes": ["Every transition is moved up by 0.77 eV, which makes the least direct gap 3.74 eV, as in HSE06. The band gap in HSE06 is 3.62 eV, and without phonons nothing is absorbed between the two.", "The transition across r²SCAN+rVV10's least direct gap, at Γ, is allowed: its Kane energy 2|p|²/m is 1.11 eV, as a mean over polarisations. Another strong transition lies only 0.08 eV higher, and isn't counted.", "Some polarisation reaches 1 per μm at 3.75 eV, and at 4.02 eV all of them do, a spread of 0.27 eV. The first polarisation lies at 21° from c and the last at 38° from a, 88° apart.", "Up to 11 eV, the mean ε₂, smoothed by 0.1 eV, has 5 peaks, of which the lowest in energy and the most prominent are 3.0 at 4.6 eV, 3.2 at 6.0 eV, 4.8 at 6.5 eV and 3.9 at 8.0 eV.", "Spin–orbit coupling, which is left out, narrows the least direct gap by 0.14 eV, and may move the onsets by as much.", "The remaining notes are on the crystal's structure and ground state.", "The crystal's relaxation moved far from the starting structure.", "Another structure of this formula, one built by analogy with a form of Cs₂Hg₃I₈, in space group Cm, lies 13 meV per atom below the crystal."]}, "run_times": {"this_property": ["HSE06 single point with band energies (13 atoms, 30 k-points, bands at 5 k-points): 28 s on 32 vCPUs (Intel Xeon).", "r²SCAN+rVV10 single point with independent-particle optics (13 atoms, 36 k-points, 152 bands, k·p interpolation between the k-points): 2.1 min on 4 vCPUs (Intel Xeon).", "r²SCAN+rVV10 single point with independent-particle optics (13 atoms, 36 k-points, 1 k-point for the optics, 34 empty bands): 63 s on 4 vCPUs (Intel Xeon).", "Together these used 28 vCPU-minutes."]}}